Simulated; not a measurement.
{"formula": "RbSr(CO3)F", "space_group": "P-6m2", "property": "phonon spectrum", "method": {"name": "harmonic phonons by finite displacements in r²SCAN", "program": "The DFT code for the forces and phonopy 4.13 for the interpolation, with our own scripts for the force constants and sums", "known_error": "In our tests of r²SCAN on insulators without moments, the highest optical frequency at Γ, without any longitudinal shift, was typically 1.3% from the measured one (91 crystals) and the entropy at 298 K 1.2% (62), with nine in ten within about 6 and 4%, but one soft polar mode was 30% too low."}, "notes": ["The force constants are from frozen waves at 6 distinct wavevectors, on a superlattice that is at least 10 Å across.", "The LO–TO splitting is from Born charges and ε∞ found by perturbation theory with r²SCAN.", "The optical frequencies at Γ are without the shift of the longitudinal modes.", "The sums over the modes are given whether or not the crystal survives to each temperature, and leave out anharmonicity and thermal expansion.", "An instability between the calculated wavevectors could be missed, as could a weak one to a uniform strain.", "The Debye temperature is that of a Debye spectrum with the same mean frequency, and can lie far from the usual one, which rests on the sound waves.", "The dispersion's lines are in the reciprocal axes of the conventional cell, and run from Γ up to the wave that doubles the primitive cell. A point with * is interpolated, which is least sure for the lowest branches, and can make a real mode imaginary. At ζ = 0 the longitudinal modes have their shift for that direction.", "The remaining notes are on the crystal's structure and ground state.", "The gap in r²SCAN is typically 20 to 30% too narrow, by our tests."], "structure": {"cell": {"a": 5.291, "c": 4.794}, "sites": [["Rb", "1a", 0, 0, 0], ["Sr", "1d", "1/3", "2/3", 0.5], ["C", "1f", "2/3", "1/3", 0.5], ["O", "3k", 0.8073, 0.1927, 0.5], ["F", "1c", "1/3", "2/3", 0]], "relaxed_in": "r²SCAN", "starting_structure": "a measured one from the Crystallography Open Database"}, "values": {"has_imaginary_modes": false, "highest_frequency_cm-1": 1522, "optical_frequencies_at_gamma_cm-1": [90, 90, 111, 118, 118, 129, 129, 137, 191, 191, 198, 331, 704, 704, 860, 1073, 1445, 1445], "highest_longitudinal_frequency_at_gamma_cm-1": 1522, "frequencies_at_zone_boundary_cm-1": {"L": [56, 69, 88, 91, 97, 98, 124, 155, 160, 182, 189, 217, 220, 225, 372, 706, 717, 863, 1069, 1436, 1474], "M": [61, 67, 83, 84, 91, 112, 121, 123, 135, 150, 188, 190, 226, 233, 331, 706, 719, 860, 1069, 1438, 1516], "A": [64, 64, 69, 69, 112, 112, 112, 132, 140, 140, 191, 191, 198, 226, 389, 704, 704, 866, 1072, 1444, 1444]}, "dispersion_cm-1": {"(ζ, 0, 0)": {"ζ = 0": [0, 0, 0, 90, 98, 111, 118, 129, 129, 129, 137, 191, 198, 271, 331, 704, 708, 860, 1073, 1445, 1522], "ζ = 1/8*": [20, 24, 45, 90, 100, 109, 119, 126, 130, 134, 140, 187, 206, 267, 331, 705, 709, 860, 1072, 1444, 1521], "ζ = 1/4*": [38, 45, 72, 90, 104, 106, 120, 123, 132, 144, 151, 186, 216, 255, 331, 705, 713, 860, 1071, 1441, 1519], "ζ = 3/8*": [54, 60, 81, 87, 96, 111, 122, 122, 134, 148, 176, 189, 223, 241, 331, 706, 717, 860, 1069, 1439, 1516], "ζ = 1/2": [61, 67, 83, 84, 91, 112, 121, 123, 135, 150, 188, 190, 226, 233, 331, 706, 719, 860, 1069, 1438, 1516]}, "(ζ, ζ, 0)": {"ζ = 0": [0, 0, 0, 90, 98, 111, 118, 129, 129, 129, 137, 191, 198, 271, 331, 704, 708, 860, 1073, 1445, 1522], "ζ = 1/6*": [44, 52, 76, 91, 102, 106, 120, 125, 135, 145, 155, 189, 219, 249, 331, 706, 714, 860, 1070, 1444, 1515], "ζ = 1/4*": [62, 64, 82, 92, 95, 108, 116, 139, 141, 148, 173, 198, 226, 229, 331, 707, 717, 860, 1068, 1451, 1503], "ζ = 1/3*": [66, 73, 83, 83, 99, 106, 115, 145, 146, 150, 174, 207, 216, 229, 331, 707, 718, 860, 1068, 1461, 1492], "ζ = 1/2": [61, 67, 83, 84, 91, 112, 121, 123, 135, 150, 188, 190, 226, 233, 331, 706, 719, 860, 1069, 1438, 1516]}, "(0, 0, ζ)": {"ζ = 0": [0, 0, 0, 90, 90, 113, 118, 118, 129, 129, 178, 191, 191, 198, 396, 704, 704, 864, 1073, 1445, 1445], "ζ = 1/8*": [19, 19, 43, 89, 89, 116, 116, 121, 131, 131, 182, 191, 191, 198, 395, 704, 704, 864, 1073, 1445, 1445], "ζ = 1/4": [36, 36, 77, 86, 86, 114, 114, 134, 135, 135, 191, 191, 195, 198, 393, 704, 704, 865, 1072, 1444, 1444], "ζ = 3/8*": [52, 52, 78, 78, 100, 112, 112, 136, 139, 139, 191, 191, 198, 216, 390, 704, 704, 865, 1072, 1444, 1444], "ζ = 1/2": [64, 64, 69, 69, 112, 112, 112, 132, 140, 140, 191, 191, 198, 226, 389, 704, 704, 866, 1072, 1444, 1444]}}, "density_of_states": {"bin_width_cm-1": 100, "percent_of_modes": [22, 34, 11, 5, 0, 0, 0, 10, 5, 0, 5, 0, 0, 0, 8, 1]}, "mean_frequency_cm-1": 406, "mean_frequency_by_element_cm-1": {"Rb": 82, "Sr": 142, "C": 1002, "O": 474, "F": 192}, "debye_temperature_of_the_mean_frequency_K": 778, "widest_gap_cm-1": 363, "branch_groups": [{"branches": 14, "range_cm-1": [0, 271], "kinetic_energy_percent": {"O": 38, "Rb": 21, "Sr": 21, "F": 15}}, {"branches": 1, "range_cm-1": [331, 396], "kinetic_energy_percent": {"F": 90}}, {"branches": 2, "range_cm-1": [704, 719], "kinetic_energy_percent": {"O": 93}}, {"branches": 1, "range_cm-1": [860, 866], "kinetic_energy_percent": {"C": 79, "O": 21}}, {"branches": 1, "range_cm-1": [1068, 1073], "kinetic_energy_percent": {"O": 100}}, {"branches": 2, "range_cm-1": [1436, 1522], "kinetic_energy_percent": {"C": 73, "O": 27}}], "zero_point_energy_meV_per_atom": 75.5, "vibrational_free_energy_meV_per_atom": {"50 K": 75, "100 K": 72, "200 K": 56, "298 K": 32, "600 K": -76, "1000 K": -272}, "vibrational_entropy_J_per_K_mol_atoms": {"50 K": 3.2, "100 K": 9.8, "200 K": 19.9, "298 K": 26.8, "600 K": 41.0, "1000 K": 52.7}, "isochoric_heat_capacity_J_per_K_mol_atoms": {"50 K": 6.5, "100 K": 12.3, "200 K": 16.4, "298 K": 18.5, "600 K": 21.9, "1000 K": 23.6}, "isochoric_specific_heat_at_298_K_J_per_g_K": 0.513, "mean_on_site_force_constant_N_per_m": {"Rb": 38, "Sr": 126, "C": 894, "O": 374, "F": 56}, "rms_displacement_along_one_axis_at_298_K_Å": {"Rb": 0.128, "Sr": 0.091, "C": 0.101, "O": 0.129, "F": 0.163}, "rms_displacement_along_one_axis_at_0_K_Å": {"Rb": 0.051, "Sr": 0.041, "C": 0.056, "O": 0.07, "F": 0.08}, "rms_displacement_by_axis_at_298_K_Å": {"Rb": {"c": 0.114, "perpendicular to c": 0.135}, "Sr": {"c": 0.089, "perpendicular to c": 0.092}, "C": {"c": 0.121, "perpendicular to c": 0.089}, "O": {"c": 0.177, "perpendicular to c": 0.097}, "F": {"c": 0.093, "perpendicular to c": 0.189}}}, "ground_state": {"method": "r²SCAN", "program": "dft", "energy_above_hull_meV_per_atom": 0, "magnetic_order": "none"}, "notes_on_the_results": {"notes": ["The zone's boundary is listed only where a wave doubles the cell. The softest mode there has 56% of its kinetic energy on Rb, 19% on F and 18% on O. F moves furthest."]}, "run_times": {"this_property": ["r²SCAN single point, 11 runs (7 atoms, 288 k-points): 10 to 21 s each on 4 vCPUs (AMD EPYC), summing to 3.3 min.", "r²SCAN single point, 28 runs: from 5 s (14 atoms, 144 k-points) to 22 s (28 atoms, 72 k-points) on 16 vCPUs (AMD EPYC), summing to 6.4 min.", "r²SCAN DFPT permittivity and Born charges with their ground state (7 atoms, 5×5×5 k-mesh, further k-points of its own for the field's response): 15 s on 4 vCPUs (AMD EPYC).", "phonopy, phonon spectrum and thermal properties from given force constants (7 atoms): 2 s on 4 vCPUs (AMD EPYC).", "phonopy, phonon density of states from given force constants (7 atoms): 2 s on 4 vCPUs (AMD EPYC).", "phonopy, phonon dispersion from given force constants (7 atoms): 2 s on 4 vCPUs (AMD EPYC).", "Together these used 2.0 vCPU-hours."]}}